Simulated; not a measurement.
{"formula": "Ba2Mg12In7", "space_group": "P-3", "property": "Bader charges", "method": {"name": "r²SCAN, with Bader's analysis of the density", "program": "our DFT code", "known_error": "In our tests on over 100 crystals, our DFT code's and VASP's mean charges of an element differed by 0.01 e in the median, and by about 0.3 e at most, in perchlorates, where our DFT code's match a calculation with all the electrons."}, "notes": ["Sites are numbered by element in the order of the structure's list, and are given only where an element's atoms differ by 0.05 e or more.", "A Bader charge is not an oxidation state: in a salt it's usually smaller, and in an alloy it also counts how the atoms share the space.", "Our own script averages the atoms' charges, and gives any maximum of the density on a bond between two like atoms of a non-metal or metalloid to those atoms.", "Electrons between the atoms, as in an electride, count as an atom's unless the density has a maximum there."], "structure": {"cell": {"a": 11.744, "c": 4.695}, "sites": [["Ba", "2d", "1/3", "2/3", 0.2463], ["Mg", "6g", 0.0476, 0.4285, 0.7489], ["Mg", "6g", 0.1194, 0.2665, 0.2527], ["In", "1a", 0, 0, 0], ["In", "6g", 0.1188, 0.709, 0.7488]], "relaxed_in": "r²SCAN", "starting_structure": "a calculated one from the Alexandria database"}, "values": {"mean_charges_e": {"Ba": 1.19, "Mg": 1.34, "In": -2.64}, "charges_of_unlike_sites_e": {"In1": -1.83, "In2": -2.77}, "mean_basin_volumes_Å3": {"Ba": 30.3, "Mg": 9.9, "In": 54.4}}, "ground_state": {"method": "r²SCAN", "program": "our DFT code", "energy_above_hull_meV_per_atom": 35, "magnetic_order": "none"}, "run_times": {"this_property": ["Our DFT code, r²SCAN single point with Bader charges (21 atoms, 192 k-points): 22 s on 16 vCPUs (AMD EPYC)."]}}